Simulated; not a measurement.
{"formula": "Pt2GeSi", "space_group": "P2_1/m", "property": "band gap", "method": {"name": "HSE06, without phonons or spin–orbit coupling", "program": "dft", "known_error": "In our tests HSE06 closed several narrow gaps, of up to 0.3 eV, and an optical one of 0.75 eV. A zero can also be false where the real crystal has a lower symmetry."}, "values": {"band_gap_eV": 0.0, "band_gap_with_spin_orbit_eV": null}, "structure": {"cell": {"a": 5.687, "b": 3.652, "c": 6.077, "beta": 90.27}, "sites": [["Pt", "2e", -0.0016, 0.25, 0.1828], ["Pt", "2e", 0.4926, 0.25, 0.2914], ["Ge", "2e", 0.1843, 0.25, 0.586], ["Si", "2e", 0.6842, 0.25, 0.9186]], "relaxed_in": "r²SCAN", "starting_structure": "a calculated one from the Open Quantum Materials Database"}, "ground_state": {"method": "r²SCAN", "program": "dft", "energy_above_hull_meV_per_atom": 9, "band_gap_eV": 0.0, "band_gap_with_spin_orbit_eV": 0.0, "magnetic_order": "none"}, "notes_on_the_results": {"notes": ["HSE06 with spin–orbit coupling wasn't run, since so plain a metal would have no gap with it either."]}, "run_times": {"this_property": ["HSE06 single point with band energies (8 atoms, 128 k-points, bands at 7 k-points): 29 s on 16 vCPUs (AMD EPYC)."]}}